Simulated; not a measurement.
{"formula": "Sc2IrPt", "space_group": "P4/mmm", "property": "Mössbauer parameters", "of": {"nucleus": "193Ir"}, "method": {"name": "r²SCAN", "program": "dft", "known_error": "These runs use's own PAW data, which differ from the ground state's."}, "notes": ["Spin–orbit coupling is left out, which can move the gradients at and beside Ir and Pt. In our tests it moved some heavy elements' by next to nothing, and Bi's in Bi₂Se₃ by over half."], "caution": "The crystal's structure or ground state is in some doubt; see the notes after the results.", "values": {"sites": {"Ir": {"isomer_shift_mm_per_s": 1.42, "quadrupole_splitting_mm_per_s": -1.58, "Vzz_1e21_V_per_m2": -10.2, "asymmetry": 0, "Vzz_axis": "along c"}}}, "structure": {"cell": {"a": 4.635, "c": 3.192}, "sites": [["Sc", "2e", 0, 0.5, 0.5], ["Ir", "1a", 0, 0, 0], ["Pt", "1c", 0.5, 0.5, 0]], "relaxed_in": "r²SCAN", "starting_structure": "a calculated one from the Alexandria database"}, "ground_state": {"method": "r²SCAN", "program": "dft", "energy_above_hull_meV_per_atom": 25, "magnetic_order": "none"}, "notes_on_the_results": {"notes": ["The parameters are for atoms at rest. Velocities are for the γ ray of 73 keV. The splitting has the sign of eQVzz, for the ground level's tabulated quadrupole moment Q of +751 mb (Stone, IAEA, INDC(NDS)-0833, 2021).", "By Löwdin's projections in the DFT code, Ir's d orbitals hold 8.16 electrons, and dxy + dx²−y² − (dxz + dyz)/2 − dz² is +0.07, with z along the axis of Vzz. These counts move charge from anions to cations, so they compare only between sites with like neighbours, and to about 0.03 electron. A positive imbalance makes Vzz more positive, but uneven p orbitals, which aren't counted, often outweigh it.", "The isomer shift is against Ir metal, from the density at the nucleus by a straight line that is fitted to the measured shifts of 7 sites. So few sites make the known error itself unsure, and five of them are complex ions, which we calculated in salts of our own choice.", "The remaining notes are on the crystal's structure and ground state.", "The crystal's relaxation began in space group Cmmm with 4 atoms in the primitive cell, and ended within 0.03 Å of the higher symmetry of space group P4/mmm.", "Another structure of this formula, one from Alexandria in space group P4/mmm too but with its atoms arranged differently, lies 11 meV per atom below the crystal."]}, "run_times": {"this_property": ["r²SCAN single point with electric field gradients (4 atoms, 14,450 k-points): 2.1 min on 4 vCPUs (Intel Xeon).", "r²SCAN single point with electric field gradients on a coarser k-mesh as a check (4 atoms, 5,508 k-points): 65 s on 4 vCPUs (Intel Xeon).", "r²SCAN single point (4 atoms, 2,940 k-points): 42 s on 4 vCPUs (Intel Xeon).", "Together these used 16 vCPU-minutes."]}}